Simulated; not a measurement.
{"material": "amorphous SiO₂/largely crystalline HfO₂ with an oxide layer of 75% Eu and 25% Pr", "family": "dipole layers between amorphous silica and largely crystalline hafnia", "design": {"dopant": "Eu", "codopant": "Pr", "share": 25}, "added_cations_1e14_per_cm2": {"Eu": 5.44, "Pr": 1.81}, "method": "Learned potentials made this structure. NEP89 quenched the two films, and PET-MAD relaxed them, and then, with every mass set to 25 u, melted the middle of the stack at 5000 K, held it at 3200 K for 4.5 ps, cooled it to 1400 K in 9 ps and then to 100 K, and relaxed it. r²SCAN in VASP at 420 eV (PAW, Γ point, dipole correction) then relaxed it for up to 12 steps, towards 0.12 eV/Å. Atoms tagged 0 stayed where the potentials put them, and those tagged 2 moved as one body. A threshold shift is the vacuum step of a blank, which is the same stack with a layer of HfO₂, less this stack's. The learned potential is poor for open 4f shells, so it melted Y in place of Eu, and only the DFT relaxation tells the two apart. There Eu is trivalent, with its 4f electrons held in the core, so their levels are left out of the gap. The learned potential is poor for open 4f shells, so it melted La in place of Pr, and only the DFT relaxation tells the two apart. There Pr is trivalent, with its 4f electrons held in the core, so their levels are left out of the gap. Our DFT code has no PAW file of Eu, Gd or Yb with 4f in the core, so VASP calculated these cells. The undoped ones are our DFT code's.", "check_against_measurements": "This method missed its check: for six elements, differences between mean shifts were 0.32 V off, where 0.25 was allowed and predicting no change gives 0.44. That supports a large change's direction, and not its size. The other quantities are unchecked. No measured shift was compared for Eu. No measured shift was compared for Pr.", "limits": "There is no silicon channel, gate metal or fixed charge, and the layer was put at the interface by hand. The potentials have no explicit long-range electrostatics. PET-MAD's energies favour large dipoles more than r²SCAN's do, so it probably exaggerates differences between layers. The slab's free faces can set its gap. The melt's height is fixed by an assumed volume for each oxide, which the added thickness mostly repeats.", "note": "This is one small glass. Its step scatters from glass to glass by 0.6 to 1.2 V, depending on the layer, so only the mean of many is a prediction. A state's shares are of its weight inside VASP's PAW spheres, and another division would give other shares.", "caution": "Some of these results are doubtful; see the notes after them.", "zero_of_the_shifts": "The blank only adds HfO₂ to HfO₂, which should shift nothing, yet its vacuum step lies 0.26 ± 0.05 V from that of the stack with no layer, for an unknown cause. So the zero of these shifts is unsure by about that much, and those from the blank were mostly more negative than the measured ones.", "threshold_shift_of_all_cells_V": {"mean": -0.383, "standard_error": 0.066, "cells": 128, "mean_from_the_stack_with_no_layer": -0.118}, "r2SCAN": {"vacuum_step_hafnia_less_silica_eV": -1.325, "slab_gap_eV": 4.358, "highest_filled_state_shares": {"O": 0.93, "Si": 0.0, "Hf": 0.07, "Pr": 0.0, "Eu": 0.0}, "lowest_empty_state_shares": {"O": 0.14, "Si": 0.0, "Hf": 0.85, "Pr": 0.0, "Eu": 0.01}, "threshold_shift_V": -0.294, "largest_force_left_eV_per_angstrom": 0.1, "dopants": {"Eu": {"effective_coordination_number": 5.26, "oxygen_bond_angstrom": 2.309, "share_of_its_oxygens_on_Si": 0.58, "share_of_its_oxygens_on_Hf": 0.46}, "Pr": {"effective_coordination_number": 4.69, "oxygen_bond_angstrom": 2.338, "share_of_its_oxygens_on_Si": 0.64, "share_of_its_oxygens_on_Hf": 0.36}}, "Si_O_Si_bridges": 40, "oxygens_on_one_Si": 16, "O_O_bonds": 0}, "structure_from_the_learned_potentials": {"cell_angstrom": [10.5, 10.5, 30.0], "elements": "O O O O O O Si Si O Si Si O Si Si O O O Si O O O O O Si O Si O O O O O O Si O O Si Si Si O Si O O O O Si O O O Si O O Si Si Si O Si O O O Si O Si O O O Si O O O Si O O O Hf O Hf O O Hf O O O O O Hf Hf O O O O O O Hf O Hf O O O O Hf O O O O O O Hf Hf Hf Hf O O Hf O O O Hf Hf O O O Hf O O O Hf Hf Hf O Hf O O O Hf Hf O O Hf O O O O O Hf O O Pr Eu Eu Eu O Eu Eu Pr O O O O O Eu O O O O", "tags": "01001011010111000000111110000110010111011001010100001110001000111111111121122112221212221211211211112221111212112222212221212222212112111211211111111111111111111111", "positions_angstrom": [[6.141, 8.973, 7.69], [2.261, 4.235, 13.426], [9.391, 1.949, 9.449], [10.166, 5.298, 6.643], [0.981, 7.78, 10.319], [6.963, 2.756, 8.802], [8.357, 3.214, 9.59], [10.239, 0.504, 16.179], [1.742, 6.793, 5.871], [4.776, 8.726, 10.758], [8.683, 5.002, 7.25], [8.848, 0.468, 11.485], [7.703, 4.821, 12.124], [5.017, 8.692, 16.472], [5.403, 3.307, 6.844], [3.148, 7.397, 8.048], [1.824, 9.548, 8.373], [3.17, 6.574, 6.644], [3.683, 3.306, 8.822], [4.172, 9.455, 9.439], [6.314, 8.946, 11.261], [7.525, 4.346, 13.682], [0.627, 5.436, 11.693], [3.377, 3.18, 10.411], [4.593, 7.131, 10.57], [0.199, 6.823, 6.394], [8.494, 9.266, 6.966], [4.538, 7.1, 5.915], [6.724, 8.22, 5.394], [3.918, 1.727, 10.972], [0.202, 2.887, 13.016], [7.877, 6.436, 7.028], [0.592, 8.653, 8.96], [1.844, 3.286, 10.918], [10.077, 9.801, 9.443], [9.018, 0.428, 9.913], [1.144, 6.996, 11.759], [6.751, 8.92, 12.835], [7.638, 0.006, 9.204], [9.12, 7.271, 13.312], [3.484, 2.176, 15.882], [3.407, 5.007, 6.895], [8.854, 4.558, 8.823], [0.118, 7.757, 12.862], [5.357, 8.448, 6.333], [8.642, 6.148, 12.271], [4.016, 9.436, 6.675], [4.936, 10.083, 15.569], [8.147, 7.855, 6.184], [7.968, 3.675, 6.564], [6.979, 1.038, 6.856], [7.304, 10.127, 7.677], [3.525, 0.611, 12.102], [5.143, 5.621, 10.366], [6.509, 10.384, 13.51], [4.506, 4.257, 7.811], [0.11, 7.644, 7.796], [5.345, 5.358, 8.724], [8.377, 8.71, 13.015], [3.329, 9.028, 8.123], [9.567, 7.525, 5.416], [6.842, 2.643, 7.192], [8.23, 3.61, 11.165], [3.45, 2.535, 20.545], [3.956, 9.574, 11.898], [5.516, 0.692, 14.491], [4.126, 4.511, 10.984], [1.975, 0.699, 12.519], [6.45, 5.43, 11.285], [1.132, 3.98, 12.236], [8.874, 6.832, 14.864], [10.262, 1.768, 17.179], [10.265, 3.593, 24.604], [10.281, 9.485, 18.993], [8.718, 8.296, 19.524], [10.263, 10.283, 23.078], [5.014, 9.165, 22.791], [4.845, 4.824, 14.676], [4.865, 6.606, 20.523], [5.013, 6.443, 22.592], [5.014, 3.913, 22.782], [6.762, 3.594, 24.601], [3.173, 5.168, 20.931], [8.513, 9.168, 22.786], [5.072, 1.284, 20.51], [6.763, 5.032, 23.072], [10.266, 6.399, 24.544], [10.261, 1.15, 24.555], [6.826, 0.036, 20.96], [1.513, 9.163, 22.787], [10.138, 5.682, 20.907], [1.535, 10.46, 18.954], [1.513, 7.691, 24.176], [3.323, 0.08, 21.021], [3.347, 3.972, 19.094], [8.514, 3.918, 22.79], [10.445, 2.498, 20.315], [8.179, 5.681, 18.672], [2.547, 7.065, 12.497], [6.905, 9.433, 19.131], [5.021, 1.192, 22.594], [8.514, 6.446, 22.589], [3.26, 8.839, 24.606], [6.759, 5.255, 20.894], [8.496, 0.24, 18.912], [9.106, 0.926, 15.062], [6.812, 4.128, 18.939], [1.514, 2.444, 24.18], [8.315, 6.564, 20.419], [5.013, 7.692, 24.178], [1.515, 6.677, 15.926], [6.391, 7.828, 20.267], [10.266, 5.03, 23.072], [3.264, 6.397, 24.548], [1.518, 6.44, 22.59], [10.262, 8.841, 24.603], [3.263, 10.278, 23.078], [4.862, 3.566, 16.23], [6.763, 6.4, 24.547], [6.764, 8.842, 24.604], [8.515, 1.198, 22.595], [1.67, 1.284, 20.474], [1.515, 3.911, 22.786], [5.009, 5.401, 18.976], [3.265, 3.591, 24.603], [3.264, 5.029, 23.073], [8.513, 7.696, 24.174], [5.015, 2.446, 24.177], [3.266, 1.149, 24.547], [8.55, 1.577, 20.409], [1.51, 1.191, 22.597], [5.274, 0.152, 18.865], [6.808, 4.266, 16.678], [6.764, 10.284, 23.079], [0.02, 3.354, 18.342], [6.692, 2.583, 20.421], [4.997, 2.897, 18.299], [8.514, 2.445, 24.181], [8.528, 3.02, 18.823], [0.686, 7.581, 18.803], [6.768, 1.151, 24.555], [4.638, 7.24, 15.814], [3.192, 7.446, 19.834], [1.47, 6.401, 20.391], [6.42, 8.598, 17.271], [1.482, 5.052, 18.878], [10.214, 0.058, 13.056], [6.528, 6.123, 15.032], [2.132, 2.151, 14.247], [3.045, 6.09, 14.324], [9.879, 4.392, 16.665], [2.886, 6.857, 17.575], [8.31, 3.06, 15.42], [3.252, 0.611, 17.517], [6.179, 1.97, 15.231], [1.943, 2.511, 18.578], [10.064, 9.569, 16.944], [3.424, 4.719, 17.062], [3.701, 8.868, 17.405], [10.067, 6.539, 16.788], [6.12, 7.678, 13.616], [4.244, 1.157, 13.514], [1.128, 0.485, 15.316], [10.298, 10.472, 20.898]]}, "structure_after_r2SCAN": {"cell_angstrom": [10.5, 10.5, 30.0], "elements": "O O O O O O Si Si O Si Si O Si Si O O O Si O O O O O Si O Si O O O O O O Si O O Si Si Si O Si O O O O Si O O O Si O O Si Si Si O Si O O O Si O Si O O O Si O O O Si O O O Hf O Hf O O Hf O O O O O Hf Hf O O O O O O Hf O Hf O O O O Hf O O O O O O Hf Hf Hf Hf O O Hf O O O Hf Hf O O O Hf O O O Hf Hf Hf O Hf O O O Hf Hf O O Hf O O O O O Hf O O Pr Eu Eu Eu O Eu Eu Pr O O O O O Eu O O O O", "tags": "01001011010111000000111110000110010111011001010100001110001000111111111121122112221212221211211211112221111212112222212221212222212112111211211111111111111111111111", "positions_angstrom": [[6.141, 8.973, 7.69], [2.196, 4.303, 13.373], [9.391, 1.949, 9.449], [10.166, 5.298, 6.643], [0.99, 7.777, 10.28], [6.963, 2.756, 8.802], [8.358, 3.211, 9.587], [10.123, 0.62, 16.131], [1.742, 6.793, 5.871], [4.782, 8.737, 10.754], [8.683, 5.002, 7.25], [8.825, 0.497, 11.47], [7.705, 4.866, 12.08], [4.998, 8.845, 16.363], [5.403, 3.307, 6.844], [3.148, 7.397, 8.048], [1.824, 9.548, 8.373], [3.17, 6.574, 6.644], [3.683, 3.306, 8.822], [4.172, 9.455, 9.439], [6.324, 8.993, 11.208], [7.539, 4.432, 13.642], [0.588, 5.476, 11.639], [3.349, 3.195, 10.397], [4.599, 7.144, 10.569], [0.199, 6.823, 6.394], [8.494, 9.266, 6.966], [4.538, 7.1, 5.915], [6.724, 8.22, 5.394], [3.854, 1.72, 10.909], [0.139, 2.937, 12.975], [7.877, 6.436, 7.028], [0.592, 8.653, 8.96], [1.811, 3.313, 10.892], [10.077, 9.801, 9.443], [9.017, 0.429, 9.908], [1.135, 7.019, 11.711], [6.755, 9.022, 12.781], [7.638, 0.006, 9.204], [9.1, 7.35, 13.206], [3.517, 2.179, 15.827], [3.407, 5.007, 6.895], [8.854, 4.558, 8.823], [0.111, 7.825, 12.782], [5.357, 8.448, 6.333], [8.626, 6.216, 12.182], [4.016, 9.436, 6.675], [4.854, 10.171, 15.411], [8.147, 7.855, 6.184], [7.968, 3.675, 6.564], [6.979, 1.038, 6.856], [7.304, 10.127, 7.677], [3.503, 0.626, 12.063], [5.128, 5.63, 10.359], [6.513, 10.495, 13.427], [4.506, 4.257, 7.811], [0.11, 7.644, 7.796], [5.345, 5.358, 8.724], [8.383, 8.797, 12.917], [3.329, 9.028, 8.123], [9.567, 7.525, 5.416], [6.842, 2.643, 7.192], [8.225, 3.636, 11.15], [3.175, 2.785, 20.392], [3.97, 9.597, 11.892], [5.497, 0.791, 14.399], [4.108, 4.519, 10.977], [1.954, 0.664, 12.509], [6.437, 5.447, 11.263], [1.073, 4.018, 12.188], [8.863, 6.971, 14.761], [9.925, 1.987, 16.997], [9.994, 3.882, 24.42], [10.012, 9.717, 18.938], [8.446, 8.607, 19.548], [9.992, 10.572, 22.895], [4.742, 9.454, 22.608], [4.852, 4.856, 14.61], [4.603, 6.855, 20.361], [4.742, 6.732, 22.409], [4.743, 4.202, 22.599], [6.49, 3.883, 24.418], [2.926, 5.399, 20.751], [8.242, 9.457, 22.602], [4.854, 1.6, 20.32], [6.492, 5.321, 22.889], [9.994, 6.688, 24.36], [9.99, 1.439, 24.372], [6.551, 0.32, 20.806], [1.241, 9.452, 22.603], [9.874, 5.903, 20.744], [1.233, 10.713, 18.804], [1.241, 7.98, 23.992], [3.075, 0.352, 20.83], [3.106, 4.162, 18.921], [8.243, 4.207, 22.606], [10.235, 2.749, 20.154], [7.915, 5.971, 18.523], [2.545, 7.111, 12.418], [6.676, 9.708, 19.022], [4.75, 1.481, 22.411], [8.242, 6.735, 22.406], [2.989, 9.128, 24.422], [6.474, 5.532, 20.722], [8.263, 0.513, 18.784], [9.116, 0.919, 14.874], [6.617, 4.371, 18.82], [1.242, 2.733, 23.997], [8.051, 6.826, 20.268], [4.741, 7.981, 23.995], [1.462, 6.91, 15.828], [6.1, 8.08, 20.072], [9.994, 5.319, 22.889], [2.993, 6.686, 24.364], [1.246, 6.73, 22.406], [9.99, 9.13, 24.419], [2.992, 10.566, 22.894], [4.795, 3.631, 16.16], [6.491, 6.689, 24.363], [6.492, 9.13, 24.421], [8.243, 1.487, 22.411], [1.441, 1.532, 20.313], [1.244, 4.2, 22.602], [4.696, 5.705, 18.756], [2.993, 3.88, 24.419], [2.993, 5.318, 22.889], [8.241, 7.985, 23.991], [4.744, 2.735, 23.993], [2.995, 1.438, 24.364], [8.329, 1.85, 20.266], [1.238, 1.48, 22.414], [5.059, 0.429, 18.708], [6.672, 4.352, 16.665], [6.492, 10.573, 22.896], [-0.177, 3.569, 18.199], [6.494, 2.856, 20.316], [4.823, 3.137, 18.308], [8.242, 2.734, 23.998], [8.327, 3.306, 18.726], [0.386, 7.836, 18.792], [6.496, 1.44, 24.371], [4.647, 7.35, 15.782], [2.921, 7.702, 19.743], [1.214, 6.617, 20.233], [6.401, 8.85, 17.156], [1.258, 5.295, 18.678], [10.214, 0.048, 13.005], [6.556, 6.204, 15.024], [2.105, 2.208, 14.212], [3.03, 6.152, 14.29], [9.718, 4.608, 16.574], [2.902, 6.972, 17.48], [8.3, 3.089, 15.362], [3.014, 0.66, 17.412], [6.157, 2.048, 15.175], [1.716, 2.714, 18.386], [9.834, 9.715, 16.899], [3.25, 4.756, 16.837], [3.701, 9.01, 17.324], [10.004, 6.8, 16.734], [6.115, 7.798, 13.582], [4.242, 1.265, 13.417], [1.135, 0.601, 15.509], [10.036, 10.76, 20.767]]}, "notes_on_the_results": {"known_limit": "Where our DFT code holds a lanthanide's 4f shell in the core, it uses pslibrary's PAW files with an added f projector. That projector was set by agreement with VASP, so a repeat in VASP isn't wholly independent. "}, "run_times": ["melt and quench of 2 cells with the learned potential PET-MAD, 64 runs (164 atoms): 2,054 to 5,279 s each on 4 vCPUs (AMD EPYC, Intel Xeon).", "r²SCAN relaxation in VASP, 128 runs (164 atoms): 1,186 to 5,922 s each on 16 vCPUs (AMD EPYC, Intel Xeon).", "HSE06 single point in VASP, 4 runs (164 atoms): 1,214 to 2,394 s each on 16 vCPUs (AMD EPYC)."]}